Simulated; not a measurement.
{"formula": "Ni4Cu5", "space_group": "I4/mmm", "property": "magnetocrystalline anisotropy and orbital moments", "method": {"name": "r²SCAN with spin–orbit coupling, in the projected form, by second variation, summed by tetrahedra, without the spins' canting", "program": "dft", "known_error": "On 20 ferromagnetic metals in our tests, given their measured structures and orders, it had the measured easy direction for 16 and the anisotropy constant within a factor of two for 10, but another order can reverse its sign. r²SCAN has no unique form for spins that can tilt. On 60 random magnets with small cells, in the DFT code but with smearing, older PAW data and coarser k-meshes, the spin–orbit part in its multicollinear form, which we trust less, differed from the projected form's by a median of 21%, and had the other sign for 6."}, "notes": ["The anisotropy is for 0 K, and includes the dipolar energy. We haven't tested the orbital moments against measurements."], "caution": "The crystal's structure or ground state is in some doubt; see the notes after the results.", "values": {"anisotropy_constant_MJ_per_m3": 0.075, "anisotropy_energy_meV_per_magnetic_atom": 0.012, "easy_axis": "c", "hard_axis": "[110]", "direction_is_clear_of_the_k_point_error": false, "orbital_moments_μB": {"spins along c": {"Ni": 0.042}, "spins along [1 −1 0]": {"Ni": 0.042}}}, "structure": {"cell": {"a": 7.461, "c": 3.551}, "sites": [["Ni", "8i", 0.3397, 0, 0], ["Cu", "2a", 0, 0, 0], ["Cu", "8h", 0.3325, 0.3325, 0]], "relaxed_in": "r²SCAN", "starting_structure": "a calculated one from the Alexandria database"}, "ground_state": {"method": "r²SCAN", "program": "dft", "energy_above_hull_meV_per_atom": 44, "magnetic_order": "antiferromagnetic"}, "notes_on_the_results": {"notes": ["In the calculated order, spins are parallel out to 3.55 Å, and opposed in half of the Ni–Ni pairs at 3.58 Å and in none at 4.28 Å. The real crystal's pattern can be another.", "Spin–orbit coupling is added to the collinear state by second variation. In r²SCAN the spin moments within atomic spheres are Ni ±0.51 μB.", "The easiest direction comes out as c. Spins along [1 −1 0] cost 0.0115 meV per magnetic atom more, and along [110], the hardest, 0.0614. The barrier between the first two is K = 0.075 MJ/m³, to within about 0.060 from the k-points and how they are summed. K is too near its error, so which direction is easier isn't settled. The order has less symmetry than the crystal, and this is for the domain whose spins are reversed by the shortest step along [1 −1 1] and kept by that along [111].", "In meV per magnetic atom, the energy along [1 −1 0] less that along c is made of −0.0110 from spin–orbit coupling in second variation with smearing, +0.0184 from removing the smearing and +0.0041 from the dipolar fields between the atoms (without a sample's shape). Half the change in each element's spin–orbit energy is Ni −0.0048, Cu −0.0061. That splits what two elements cause together equally between them, and would add up to the first part if second order were exact. The shares leave out what removing the smearing adds, so they are at best a rough guide to which element causes the anisotropy.", "Orbital moments are means over a site's atoms, projected on orthogonalised (Löwdin) atomic orbitals, in second variation, and positive where parallel to the atom's spin.", "The dipolar part is summed over the spin density of the run without spin–orbit coupling. It leaves out each atom's field on itself, taking an atom to be all the points that lie nearest to it.", "In its projected form, r²SCAN sees the spin density only along the direction that is being tested, so a tilt of the spins away from that direction has no exchange field. Symmetry lets the spins cant when they lie along some of these directions. The projected form leaves out the energy of that canting, which can exceed the whole anisotropy, and reverse its sign.", "The finest k-mesh has 1,536 points. The directions' energies are summed on it by tetrahedra, which have no smearing but converge more slowly with the k-mesh. The density, the spin and orbital moments and the elements' shares have a Gaussian smearing of 0.1 eV. The PAW data and the cutoff, of 528 eV, are the defaults of the DFT code.", "The remaining notes are on the crystal's structure and ground state.", "DFT often gives a metal weak moments that the real one lacks, so this one's may not be real.", "In its magnetic order, a distortion strains the crystal by up to 0.3%, which is averaged out in the structure that is given."]}, "run_times": {"this_property": ["r²SCAN single point (18 atoms, 192 k-points, spin-polarised): 36 s on 8 vCPUs (Intel Xeon).", "NumPy and SciPy, dipolar sum over the spin density: 7 s on 8 vCPUs (Intel Xeon).", "r²SCAN single point with force-theorem magnetic anisotropy, continued from the converged state, 2 runs (18 atoms, 192 k-points, spin-polarised): 2.1 min and 7.0 min (1,536-point k-mesh for the non-self-consistent bands) on 8 vCPUs (Intel Xeon).", "Together these used 78 vCPU-minutes."]}}